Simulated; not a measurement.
{"formula": "Ba2CuO2I", "space_group": "P2_1/m", "property": "relaxed structure and formation energy", "method": {"name": "r²SCAN+rVV10", "program": "dft", "known_error": "On compounds with a large volume per atom in our tests, it missed measured formation enthalpies by 0.06 eV per atom and volumes by 1.7% on average. Its competing phases and elements may have used one too. Put on one zero, their energies agreed within 0.13 meV per atom in nine of ten, but about one magnetic run in fifty ended in another state."}, "notes": ["A learned potential took the relaxation's first steps, and DFT finished it. No distortion of lower symmetry was looked for, except any that an order of spins or orbitals brings, so the crystal may be unstable against one.", "The values with spin–orbit coupling rest on a further run, with no atom moved. All the others leave it out.", "The hull is built from a list of measured and predicted phases of these elements, in the same method. Most of those were relaxed by a learned potential and then loosely by DFT, which in a few left the potential's cell as it was.", "In our tests the cohesive energies of 22 transition metals missed by 0.4 eV per atom on average, and a compound carries its elements' errors in proportion.", "A label such as Ba1 counts that element's sites, in the structure's order.", "The formation energy is relative to bcc Ba, fcc Cu, O₂ molecules and solid I₂.", "r²SCAN binds monovalent Cu in oxides too weakly against divalent Cu and the metal, by about 0.1 eV for each Cu atom in our test against measurement. So it makes Cu₂O unstable against CuO and Cu, though the real one is stable.", "r²SCAN+rVV10 puts Cu's and Ag's filled d levels too high, so such a compound's gap is typically 0.8 to 1.5 eV too narrow, and can close."], "values": {"formation_energy_eV_per_atom": -2.162, "energy_above_hull_meV_per_atom": 8, "cohesive_energy_eV_per_atom": 4.78, "band_gap_eV": 2.58, "gap_is_direct": true, "least_direct_gap_eV": 2.58, "density_g_per_cm3": 4.94, "volume_Å3_per_atom": 27.88, "magnetic_order": "none", "formation_energy_with_spin_orbit_eV_per_atom": -2.158, "band_gap_with_spin_orbit_eV": 2.56, "least_direct_gap_with_spin_orbit_eV": 2.56, "dimensions_of_bonding": 3, "is_polar": false, "nearest_neighbours_Å": {"Cu–O": 1.77, "Ba–O": 2.51, "Ba–I": 3.64}, "neighbours": {"Ba1 and Ba4": "3 O at 2.51 to 2.54 Å, 3 Cu at 3.48 to 3.58 Å and 3 I at 3.64 to 3.74 Å", "Ba2 and Ba3": "3 O at 2.58 to 2.59 Å, 3 Cu at 3.21 to 3.45 Å and 3 I at 3.67 to 3.81 Å [BaO₃I₃ octahedron, angles 73 to 116°]", "Cu1 and Cu2": "2 O at 1.77 to 1.79 Å (167 to 179° apart)", "O1, O2, O3 and O4": "1 Cu at 1.77 to 1.79 Å and 3 Ba at 2.51 to 2.59 Å", "I1 and I2": "6 Ba at 3.64 to 3.81 Å"}, "shortest_distances_of_other_pairs_Å": {"Cu–Cu": 3.64, "Ba–Ba": 3.93}, "lowest_mixture_of_other_formulas": [{"formula": "Ba2CuO3", "space_group": "Immm", "share_of_atoms": 0.5, "formation_energy_eV_per_atom": -2.252, "structure_is_from": "the Materials Project"}, {"formula": "Ba2OI2", "space_group": "Ibam", "share_of_atoms": 0.417, "formation_energy_eV_per_atom": -2.505, "structure_is_from": "the Materials Project"}, {"formula": "Cu", "share_of_atoms": 0.083}], "energy_above_that_mixture_meV_per_atom": 8}, "measured": ["Measured at an unlisted temperature: a = 11.040 Å, b = 4.370 Å, c = 13.980 Å and β = 91.29° (Boehlke and Müller-Buschbaum, Journal of the Less Common Metals, 1990; COD 2002477). The relaxed volume is 0.8% smaller. In the measured cell, the relaxed fractional coordinates put every atom within 0.08 Å of its measured place. One Cu atom's 2 nearest O in the measured crystal lie at a mean of 1.85 Å, and in the relaxed one the same atoms lie at a mean of 1.78 Å. Either the calculation or the measurement may be at fault, since published coordinates are often much less sure than the cell.", "Measured: volume 28.10 Å³/atom (diffraction)."], "structure": {"cell": {"a": 10.955, "b": 4.388, "c": 13.924, "beta": 91.61}, "sites": [["Ba", "2e", 0.0825, 0.25, 0.4045], ["Ba", "2e", 0.202, 0.25, 0.8951], ["Ba", "2e", 0.5922, 0.25, 0.3214], ["Ba", "2e", 0.6685, 0.25, 0.8555], ["Cu", "2e", 0.1665, 0.25, 0.6538], ["Cu", "2e", 0.5668, 0.25, 0.0914], ["O", "2e", 0.0309, 0.25, 0.5811], ["O", "2e", 0.3019, 0.25, 0.7288], ["O", "2e", 0.4439, 0.25, 0.1738], ["O", "2e", 0.7109, 0.25, 0.0334], ["I", "2e", 0.0639, 0.25, 0.1428], ["I", "2e", 0.6505, 0.25, 0.5868]], "relaxed_in": "r²SCAN+rVV10", "before_relaxation": {"source": "a measured one from the Crystallography Open Database", "space_group": "P2_1/m", "cell": {"a": 11.04, "b": 4.37, "c": 13.98, "beta": 91.29}, "sites": [["Ba", "2e", 0.0819, 0.25, 0.4054], ["Ba", "2e", 0.201, 0.25, 0.8957], ["Ba", "2e", 0.5892, 0.25, 0.3199], ["Ba", "2e", 0.6703, 0.25, 0.8556], ["Cu", "2e", 0.168, 0.25, 0.6546], ["Cu", "2e", 0.5646, 0.25, 0.0904], ["O", "2e", 0.032, 0.25, 0.576], ["O", "2e", 0.308, 0.25, 0.73], ["O", "2e", 0.443, 0.25, 0.175], ["O", "2e", 0.709, 0.25, 0.033], ["I", "2e", 0.0627, 0.25, 0.1438], ["I", "2e", 0.6522, 0.25, 0.5854]]}}, "notes_on_the_results": {"notes": ["Through their 3 O and 3 I, Ba1 to Ba3 each share edges with 7 Ba, and corners with 7 Ba (Ba–I/O–Ba 98 to 173°). Through its 3 O and 3 I, Ba4 shares edges with 9 Ba, and corners with 3 Ba (Ba–I–Ba 172 to 173°). That count leaves out Cu.", "Another structure of this formula, one from our own calculations in space group R-3m, is level with the crystal, and its volume is about 2% smaller.", "The relaxed crystal is itself among the listed phases, one from the Materials Project, and the Materials Project or the COD lists a sample in its space group.", "No moments survive from a start with parallel spins.", "The band gap is direct, at a point near k = (0.47, 0.47, −0.46). Here k is in the reciprocal axes of the conventional cell."]}, "run_times": {"relaxation_and_ground_state": ["The learned potential PET-MAD, first guess at the structure, which DFT may not use (24 atoms): 24 s on 4 vCPUs (Intel Xeon).", "r²SCAN+rVV10 single point, 2 runs (24 atoms): 15 s (16 k-points, spin-polarised) and 19 s (72 k-points) on 16 vCPUs (AMD EPYC).", "r²SCAN+rVV10 single point (24 atoms, 12 k-points): 19 s on 4 vCPUs (AMD EPYC).", "r²SCAN+rVV10 relaxation (24 atoms, 16 k-points, 5 steps): 15 s on 16 vCPUs (AMD EPYC).", "r²SCAN+rVV10 single point with band energies, 4 runs (24 atoms, 16 k-points): from 15 s (bands at 15 k-points) to 26 s (bands at 53 k-points) on 16 vCPUs (AMD EPYC), summing to 79 s.", "r²SCAN+rVV10+SOC single point with band energies (24 atoms, 12 k-points, bands at 14 k-points): 30 s on 16 vCPUs (AMD EPYC).", "Together these used 45 vCPU-minutes."]}}